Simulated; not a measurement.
{"formula": "AgCuMnF6", "space_group": "P4_2nm", "property": "magnetic moments under pressure", "method": {"name": "r²SCAN+U (U = 1.7 eV on Mn), from cells of slightly less and more volume with the shape and atoms relaxed, at 0 K", "program": "dft", "known_error": "In our tests of r²SCAN on three strongly magnetic metals, the net moment's fall with pressure was within 12% of the measured one in two of them, but three times too small in YFe₂, and in 29 crystals whose d ln m/d ln V was 1 or more, another meta-GGA found no magnetic order in half, and typically differed by a factor of two in the rest."}, "notes": ["The remaining notes are on the crystal's structure and ground state.", "r²SCAN+U can choose the wrong magnetic order, or give one to a crystal that really has none."], "caution": "Some of these results are doubtful; see the notes after them.", "values": {"log_moment_slope_with_log_volume": -0.14, "hydrostatic_bulk_modulus_GPa": 98.6}, "structure": {"cell": {"a": 4.88, "c": 9.688}, "sites": [["Ag", "2a", 0, 0, 0], ["Cu", "2a", 0, 0, 0.3272], ["Mn", "2a", 0, 0, 0.6709], ["F", "4c", 0.179, 0.179, 0.5048], ["F", "4c", 0.2312, 0.2312, 0.1853], ["F", "4c", 0.2254, 0.2254, 0.8079]], "relaxed_in": "r²SCAN+U (U = 1.7 eV on Mn)", "starting_structure": "a calculated one from the Alexandria database"}, "ground_state": {"method": "r²SCAN+U", "program": "dft", "energy_above_hull_meV_per_atom": 68, "magnetic_order": "ferrimagnetic", "kind_of_order_is_decided_in_this_method": false}, "notes_on_the_results": {"notes": ["With 2% less and more volume (steps of 0.02 in ln V), and the shape and atoms relaxed, in the same magnetic order, the pressure changes by +2.08 and −1.86 GPa, which is a bulk modulus of 98.6 GPa. Each 1% of volume changes a by 0.34% and c by 0.33%.", "The integral of the spin density's size, which is 0.59 μB per atom, changes by +0.24% when squeezed and by −0.34% when stretched, so d ln m/d ln V is −0.14. The net moment doesn't change.", "Its elastic constants didn't settle whether the structure is mechanically stable, and these results are for it with its symmetry kept.", "The remaining notes are on the crystal's structure and ground state.", "The magnetic order is undecided, since the lowest states are too close to rank with confidence.", "The crystal comes out as a metal with its U, which suits insulators: a U favours moments, and an order of charges or orbitals that would open a gap can be missed."]}, "run_times": {"this_property": ["r²SCAN+U relaxation in a fixed cell, 5 runs (18 atoms, 384 k-points, spin-polarised): from 29 s (2 steps) to 82 s (4 steps) on 16 vCPUs, summing to 4.4 min."]}}